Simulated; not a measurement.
{"formula": "CaRuSn", "space_group": "P4/nmm", "property": "Mössbauer parameters", "of": {"nucleus": "119Sn"}, "method": {"name": "r²SCAN", "program": "dft", "known_error": "In our tests its isomer shifts missed 27 measured ones by 0.12 mm/s on average, and its splittings were typically a quarter off, and too large for tin(II)."}, "notes": ["The parameters are for atoms at rest. Velocities are for the γ ray of 23.87 keV. The splitting has the sign of eQVzz, for the excited level's tabulated quadrupole moment Q of −132 mb (Stone, IAEA, INDC(NDS)-0833, 2021).", "The isomer shift is against CaSnO₃ or SnO₂, from the density at the nucleus by a straight line that is fitted to the measured shifts of 27 sites. How well it ranks similar crystals hasn't been tested.", "Spin–orbit coupling is left out, which can move the gradients at and beside Sn. In our tests it moved some heavy elements' by next to nothing, and Bi's in Bi₂Se₃ by over half."], "structure": {"origin_choice": 2, "cell": {"a": 4.557, "c": 6.854}, "sites": [["Ca", "2c", 0.25, 0.25, 0.2971], ["Ru", "2a", 0.75, 0.25, 0], ["Sn", "2c", 0.25, 0.25, 0.8006]], "relaxed_in": "r²SCAN", "starting_structure": "a calculated one from the Alexandria database"}, "values": {"sites": {"Sn": {"isomer_shift_mm_per_s": 1.69, "quadrupole_splitting_mm_per_s": -0.09, "Vzz_1e21_V_per_m2": 1.12, "asymmetry": 0, "Vzz_axis": "along c"}}}, "ground_state": {"method": "r²SCAN", "program": "dft", "energy_above_hull_meV_per_atom": 49, "magnetic_order": "none"}, "notes_on_the_results": {"notes": ["By Löwdin's projections, Sn's valence shell holds 1.37 s and 3.01 p electrons, of which the p orbital along the axis of Vzz holds 1.06 electrons, and the two across it 0.97 each on average. These counts move charge from anions to cations, so they compare only between sites with like neighbours, and to about 0.03 electron. In our tests an imbalance of under 0.2 electron followed the gradient poorly. In a few test crystals an s electron was worth about +3.6 mm/s of shift, and a p electron −0.4."]}, "run_times": {"this_property": ["r²SCAN single point with electric field gradients (6 atoms, 2,704 k-points): 11 s on 16 vCPUs (Intel Xeon).", "r²SCAN single point with electric field gradients (6 atoms, 1,372 k-points): 15 s on 4 vCPUs (AMD EPYC).", "r²SCAN single point (6 atoms, 640 k-points): 30 s on 4 vCPUs (Intel Xeon).", "Together these used 5.9 vCPU-minutes."]}}